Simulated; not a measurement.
{"formula": "MgNb2O4", "space_group": "Pbcm", "property": "surface energy and band edges", "of": {"face": "(1 1 0)", "termination": "2 Nb, with 3 O at 0.12 Å beneath it as cut"}, "method": {"name": "r²SCAN on a slab, with HSE06 for the band edges that are marked so", "program": "dft", "known_error": "In our tests on ten faces, ionisation energies were on average 0.4 eV off in HSE06 and 0.8 in r²SCAN, and up to 1.1 and 1.7 too low (MgO), and seven faces' affinities 0.3 and 0.4 eV off on average, and up to 0.9 and 1.2; the surface energy is untested."}, "notes": ["The band edges are the crystal's own, and leave out the face's states in the gap.", "The slab is bare and stoichiometric. A learned potential (PET-OMat) chose its cut and starting positions, from which r²SCAN relaxed it, with its middle held. A reconstruction may have been missed.", "The remaining notes are on the crystal's structure and ground state.", "The crystal lies 37 meV per atom above another structure of this formula, one from our own calculations in space group Pnnm.", "The gap in r²SCAN is typically 20 to 30% too narrow, by our tests."], "structure": {"cell": {"a": 4.997, "b": 11.007, "c": 5.773}, "sites": [["Mg", "4d", 0.1876, 0.0034, 0.25], ["Nb", "4c", 0.344, 0.25, 0], ["Nb", "4d", 0.1603, 0.7443, 0.25], ["O", "4d", 0.477, 0.866, 0.25], ["O", "4d", 0.4948, 0.1298, 0.25], ["O", "8e", 0.0082, 0.1267, 0.5032]], "relaxed_in": "r²SCAN", "starting_structure": "a guess, made by putting other elements into another crystal's structure, and relaxing or resizing it with learned potentials", "slab": {"atoms": 140, "thickness_A": 22.8, "surface_cell": {"a": 5.77, "b": 12.09, "gamma": 90.0}}}, "values": {"surface_energy_J_per_m2": 1.81, "ionisation_energy_eV": 4.21, "electron_affinity_eV": 2.72, "ionisation_energy_hse06_eV": 4.45, "electron_affinity_hse06_eV": 2.44, "gap_at_face_eV": 0.21, "filled_surface_states_above_valence_top_eV": 0.21, "empty_surface_states_below_conduction_bottom_eV": 1.07, "tensile_surface_stress_averaged_over_directions_N_per_m": 2.6, "outer_atoms_move_out_from_slab_middle_A": {"Nb": 0.12}}, "ground_state": {"method": "r²SCAN", "program": "dft", "energy_above_hull_meV_per_atom": 37, "magnetic_order": "none"}, "notes_on_the_results": {"notes": ["The cut breaks 11.5 Nb–Nb (2.90 Å), 11.5 Nb–O (2.16 Å) and 8.6 Mg–O (2.07 to 2.19 Å) bonds per nm², for the two new faces together.", "Another cut of this face gives 1.91 J/m²."]}, "run_times": {"this_property": ["The learned potential PET-OMat, first guess at the structure, which DFT may not use (28 atoms): 8 s on 4 vCPUs (Intel Xeon).", "The learned potential PET-OMat, screening and relaxations of candidate slabs, 4 runs: from 2.0 min (at most 128 atoms, 1 face) to 11 min (at most 128 atoms, 12 faces) on 16 vCPUs (AMD EPYC), summing to 22 min.", "r²SCAN relaxation in a fixed cell, 18 runs (cell with vacuum): from 9 s (28 atoms, 12 k-points, 6 steps) to 3.0 min (84 atoms, 24 k-points, 6 steps) on 16 vCPUs, summing to 21 min.", "r²SCAN single point, 28 runs: from 7 s (28 atoms, 120 k-points) to 3.7 min (140 atoms, 50 k-points, cell with vacuum) on 16 vCPUs, summing to 31 min.", "r²SCAN single point, 2 runs (28 atoms): 13 s (12 k-points, cell with vacuum) and 14 s (50 k-points) on 4 vCPUs (AMD EPYC).", "r²SCAN single point with band energies, 6 runs (cell with vacuum): from 38 s (56 atoms, 30 k-points, bands at 28 k-points) to 8.4 min (140 atoms, 50 k-points, bands at 18 k-points) on 16 vCPUs, summing to 20 min.", "r²SCAN single point with band energies, 2 runs (28 atoms, bands at 1 k-point): 12 s (30 k-points) and 17 s (64 k-points) on 4 vCPUs (AMD EPYC).", "HSE06 single point with band energies (28 atoms, 64 k-points, bands at 2 k-points): 67 s on 16 vCPUs (AMD EPYC).", "HSE06 single point, 7 runs (cell with vacuum): from 30 s (28 atoms, 12 k-points) to 6.8 min (84 atoms, 8 k-points) on 16 vCPUs (AMD EPYC), summing to 26 min.", "Together these used 33 vCPU-hours.", "These runs were for 7 cuts of its faces together."]}}